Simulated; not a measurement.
{"material": "amorphous C₇₀Si₂₀H₁₀ at 2.656 g/cm³", "family": "covalent amorphous films", "design": {"base": "C", "second": "H", "second_percent": 10, "third": "Si", "third_percent": 20, "fourth": null, "fourth_percent": 0, "packing": 95}, "nominal_atomic_percent": {"C": 70.0, "H": 10.0, "Si": 20.0}, "method": "Learned potentials (NEPs) cooled 6 melts of about 110 atoms (starting temperature 4000 K) at 35 to 560 K/ps, at the design's density. Of several coolings of each, the amorphous one of lowest energy was annealed by the learned potential PET-MAD. The amorphous ones were 4 from NEP89. r²SCAN+rVV10 then relaxed each glass's atoms at 0 K. Springs hindered gas molecules from forming while it was hot, and where there is Si they also hinder any O from bonding to C or H. The density is an input. So fast a quench leaves far more dangling bonds than a real film has, and the composition may really crystallise or unmix. VASP then calculated the cells in r²SCAN+rVV10 at one k-point, without spin. A cell counts as relaxed if no force is over 0.15 eV/Å. A learned potential proposes how the ions follow a strain or a field, and directions in which it slides are pinned. That can leave one cell's modulus a fifth too high. The moduli are Voigt's averages, an upper bound. Neighbours are counted within 0.4 Å of the sum of their covalent radii but not across four-membered rings, and their means are over the atoms other than hydrogen. The mean bond length averages each kind of bond's median, and leaves out bonds to hydrogen. The formation energy is from the elements' crystals and molecules, whose runs had their own cutoff and k-meshes, with no correction. The electrons' responses are plain r²SCAN's. The spectrum is of independent electrons on a finer mesh, with the empty bands raised by HSE06's shift. The index is at 633 nm, from ε∞ in a finite field, with that spectrum's dispersion. A defect's absorption can pull a cell's index below √ε∞.", "check_against_measurements": {"summary": "Against measurements on deposited films, at their measured densities, this method's mean error, and its root-mean-square error in a change, were: Young's modulus 15% high and 31% (9 cases, and 4 with no value); index 31% high and 76% (10 cases, and 7 with no value); dielectric constant κ 4% low and 23% (13 cases, and 1 with no value). Over amorphous materials of all sorts, they were 1% high and 2% for 50 bond lengths, and 1% high and 13% for 53 coordination numbers. The index did no better than predicting no change. No formation energy or thermal conductivity was compared.", "properties": {"Young's modulus": {"bar": "missed, with an error in a change of 31%, against a bar of 22% and 143% for predicting no change", "least_change_taken_as_resolved": "37%"}, "dielectric constant κ": {"bar": "missed, with an error in a change of 23%, against a bar of 15% and 40% for predicting no change", "least_change_taken_as_resolved": "27%"}, "mean bond length": {"bar": "missed, with an error in a change of 2.7% among films, against a bar of 2% and 22% for predicting no change", "least_change_taken_as_resolved": "4%"}, "mean coordination number": {"bar": "missed, with an error in a change of 13% (15% among films), against a bar of 10% and 69% for predicting no change", "least_change_taken_as_resolved": "17%"}}, "failed": {"refractive index": "an error in a change of 76%, against a bar of 3.5% and 18% for predicting no change"}}, "density_g_per_cm3": {"mean": 2.656, "standard_error": 0.0, "cells": 4}, "youngs_modulus_gpa": {"mean": 280.606, "standard_error": 6.744, "cells": 4}, "mean_coordination": {"mean": 3.602, "standard_error": 0.026, "cells": 4}, "mean_bond_length_angstrom": {"mean": 1.698, "standard_error": 0.009, "cells": 4}, "formation_energy_ev_per_atom": {"mean": 0.448, "standard_error": 0.011, "cells": 4}, "pressure_gpa": {"mean": 6.224, "standard_error": 0.606, "cells": 4}, "reuss_lower_bound_on_youngs_modulus_gpa": 260.22, "neighbours": {"C": {"C": {"number": 2.56, "median_distance_angstrom": 1.481}, "H": {"number": 0.134, "median_distance_angstrom": 1.095}, "Si": {"number": 0.762, "median_distance_angstrom": 1.901}}, "H": {"C": {"number": 0.891, "median_distance_angstrom": 1.095}, "Si": {"number": 0.13, "median_distance_angstrom": 1.479}}, "Si": {"C": {"number": 2.69, "median_distance_angstrom": 1.901}, "H": {"number": 0.069, "median_distance_angstrom": 1.479}, "Si": {"number": 1.356, "median_distance_angstrom": 2.338}}}, "notes_on_the_results": {"remarks": ["2 of the 6 melts ended with crystallites or stacked layers, and are left out.", "Cell 1 gave no response to a field. Its ε∞ was very uneven or far too large, as a level in the gap can make it, and is left out.", "Cell 2 gave no response to a field. Its ε∞ was very uneven or far too large, as a level in the gap can make it, and is left out.", "Cell 4 gave no response to a field. Its gap in r²SCAN is under 0.25 eV, which is too narrow for a finite field.", "HSE06's highest filled and lowest empty levels at Γ, which may be a defect's, lie 0.53, 0.59, 0.59 eV apart in the cells. It puts the six levels on each side of the gap 0.48 eV further apart, on average, than r²SCAN does."]}, "run_times": ["melt and quenches on learned NEPs in LAMMPS, and an anneal on PET-MAD-S 1.6, 6 runs (104 to 112 atoms): 7,320 to 7,981 s each on 4 vCPUs (AMD EPYC).", "r²SCAN+rVV10 relaxation in VASP, 4 runs (104 to 112 atoms): 410 to 1,098 s each on 16 vCPUs (AMD EPYC).", "r²SCAN response to a field in VASP, 2 runs (104 to 112 atoms): 1,088 to 2,202 s each on 16 vCPUs (AMD EPYC).", "r²SCAN+rVV10 force constants in VASP, with no result: 397 s on 16 vCPUs (AMD EPYC).", "r²SCAN+rVV10 elastic constants in VASP, 4 runs (104 to 112 atoms): 612 to 746 s each on 16 vCPUs (AMD EPYC, Intel Xeon).", "HSE06 levels in VASP, 3 runs (104 to 112 atoms): 78 to 92 s each on 16 vCPUs (AMD EPYC).", "r²SCAN optical spectrum in VASP, 3 runs (104 to 112 atoms): 267 to 451 s each on 16 vCPUs (AMD EPYC, Intel Xeon).", "r²SCAN+rVV10 force constants in VASP (112 atoms): 709 s on 16 vCPUs (AMD EPYC).", "r²SCAN response to a field in VASP, with no result: 67 s on 16 vCPUs (AMD EPYC)."]}